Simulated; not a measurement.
{"step": "RhCl* + H* → Rh* + HCl*", "face": "Rh(111)", "about": "Part of a network of reactions for the thermal atomic layer deposition of Rh on itself. The slab was cut from the crystal at rev-vdW-DF2's lattice (a = 3.811 Å), and is 6.6 Å thick, with its lowest 50% of atoms held. In rev-vdW-DF2's tests of this slab with Cl, CO and an adatom, a finer k-mesh than the energies' moved an energy of adsorption by up to 0.01 eV (0.6%), a wider cell (where the site was the same) by 0.04 eV (2.1%), and more held layers by 0.06 eV (3.0%), where the percentages are of those energies' mean size. The clean slab has no moment in rev-vdW-DF2, but r²SCAN+rVV10 has a magnetic state that is 3 meV an atom lower, which isn't used.", "method": "Plane-wave PAW DFT in our DFT code. rev-vdW-DF2 made the structures and vibrations, from starts that learned potentials proposed, and r²SCAN+rVV10, optB88-vdW and RPBE are single points on those structures. optB88-vdW is close kin to rev-vdW-DF2, so their agreement shows little, and RPBE has no dispersion, so it binds large fragments too weakly. A star marks what is adsorbed. Each fragment is alone in its cell on a clean face, where a film that grows is crowded and rough. Energies are electronic, with no zero-point energy unless they say so. The slab is Rh64, with its lowest 32 atoms held, in a cell of 1.01 nm² by 22.5 Å, with a dipole correction. Its k-mesh is 2×2 shifted for structures and 3×3 shifted for energies, which are extrapolated from a Gaussian smearing of 0.2 eV. Each energy had a search for lower electronic states. rev-vdW-DF2's also tested for a magnet, and the other methods have spin only where it found one. Wavenumbers are with the slab held still, so by the reduced mass the stretch of a bond to one of its atoms is too low, by up to about half where that atom is much the lighter. Reactants and products are each at their lowest found, and apart, from runs that aren't among those timed here. Atoms count as bonded within 1.22 times the sum of their covalent radii plus 0.1 Å, and hollows of different stacking aren't told apart.", "search": "The learned potential PET-MAD began 18 scans and 40 guesses with the bonds half made, and refined the lowest, which it also tried at 24 other places. Another learned potential climbed from 32 copies of the lowest tops. DFT tried 4 of the lowest paths, and a lower one may exist. Moves between sites and conformers are taken to be faster than the step. One calculator jumped between all these structures, which is the likely cause of any warning on its trajectory's energy.", "known_errors": ["Against 15 barriers of small molecules on Ru, Rh, Ir and NiAl, derived from measurements (three are those of functionals that match molecular beams, one of them RPBE), the mean absolute error was 0.41 eV (46% of the mean size) in rev-vdW-DF2, 0.50 (55%) in r²SCAN+rVV10, 0.35 (39%) in optB88-vdW and 0.16 (18%) in RPBE. On average rev-vdW-DF2 put the 7 from the gas 0.56 eV (77%) too low, the 5 splittings on the surface 0.29 eV (31%) too low and the 3 recombinations 0.28 eV (22%) too high. In rev-vdW-DF2, 29 differences between them of over 0.2 eV (0.87 on average) were 58% off, and 86% had the right sign. So rev-vdW-DF2 missed our pass mark (0.2 eV and 25%, with differences under 50% off and 85% right in sign). RPBE met it. Trends between faces are barely tested. No measured case had a halogen, a precursor or a large ligand, or was on Mo or a silicide.", "In all 26 whole reactions that were checked against tabulated enthalpies (of metal halides, carbonyls and RuO₄), all four methods put the way from the gaseous precursor to the film too far uphill, by a mean 1.6 to 1.9 eV a molecule (47% to 57% of the mean size). Their spread doesn't show this error, and how it's shared among the steps is unknown.", "A random 162 steps were searched again on PET-MAD alone, about three times as hard and from another seed. In rev-vdW-DF2 its top was over 0.1 eV lower (about 14% of a typical barrier) in 24, and that much higher in 11. Only 10 of the lower ones were converged saddles that lead to the products, and those were at most 0.5 eV lower.", "As a test of the program alone, VASP made r²SCAN+rVV10 single points on the same structures for 1099 steps of smaller fragments without spin. Its barriers differed from our DFT code's by a mean 0.004 eV (0.6% of their mean size), and by at most 0.03."], "outcome": "On the lowest proposed path DFT couldn't converge this step's saddle, so the barrier is only an estimate, which may be too high or too low. The top is no stationary point: DFT relaxed it with its reacting coordinates held where PET-MAD's path was highest, and with springs on any other bond within the adsorbate that was about to part. ", "reaction_energy_eV": {"rev-vdW-DF2": 1.51, "r²SCAN+rVV10": 1.7, "optB88-vdW": 1.47, "RPBE": 1.36, "range": "0.34 eV, 23% of their mean size (0.23 eV without RPBE)", "signs": "agree"}, "in_rev-vdW-DF2": {"apart": {"RhCl*": "Rh to 3 Rh; Cl to 1 Rh", "H*": "H to 3 Rh", "Rh*": "Rh to 3 Rh", "HCl*": "Cl to 1 Rh"}, "at_the_top": {"bonds_to_the_slab_Å": {"Rh1–Rh(s)": [2.46, 2.47, 2.47]}, "own_bonds_Å": {"Cl2–H3": 1.36}, "bader_charge_e": -0.06, "bader_charges_e": {"Rh1": 0.04, "Cl2": -0.34, "H3": 0.24}, "work_function_eV": {"clean": 5.43, "with_it": 5.3}, "d_band_centre_of_the_bonded_atoms_when_clean_eV": -1.77, "largest_move_of_a_slab_atom_Å": 0.09, "wavenumbers_cm-1": "9 22 43 88 91 186 289 351 1970"}}, "notes": ["In RPBE the top lies below the reactants or the products, so the barrier is only the rise to the higher of those."], "run_times": ["a search for a fragment's poses with the learned potential PET-MAD (66 atoms): 78 s on 16 vCPUs (AMD EPYC).", "a search for a step's saddles with the learned potential PET-MAD (67 atoms): 2,246 s on 16 vCPUs (AMD EPYC).", "rev-vdW-DF2 search for a saddle and its ends in our DFT code, with the learned potential PET-MAD choosing the steps (67 atoms): 3,739 s on 16 vCPUs (AMD EPYC).", "rev-vdW-DF2 relaxation of a slab in our DFT code (64 atoms): 27 s on 16 vCPUs (AMD EPYC).", "rev-vdW-DF2 single point on a slab in our DFT code, with a search for lower electronic states, 3 runs (64 to 67 atoms): 21 to 355 s each on 16 vCPUs (AMD EPYC).", "r²SCAN+rVV10 single point on a slab in our DFT code, with a search for lower electronic states, 2 runs (64 to 67 atoms): 103 to 150 s each on 16 vCPUs (AMD EPYC).", "optB88-vdW single point on a slab in our DFT code, with a search for lower electronic states, 2 runs (64 to 67 atoms): 43 to 64 s each on 16 vCPUs (AMD EPYC).", "RPBE single point on a slab in our DFT code, with a search for lower electronic states, 2 runs (64 to 67 atoms): 26 to 46 s each on 16 vCPUs (AMD EPYC).", "searches for saddles and their ends with a learned potential, and not DFT (67 atoms): 36 s on one shared H100.", "rev-vdW-DF2 force constants of an adsorbate by finite differences in our DFT code (67 atoms): 328 s on 16 vCPUs (AMD EPYC)."]}